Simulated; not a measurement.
{"formula": "Mg4MoPt15", "space_group": "P4/mmm", "property": "relaxed structure and formation energy", "method": {"name": "r²SCAN", "program": "our DFT code", "known_error": "On alloys and other crystals with few anions or none in our tests, it missed measured formation enthalpies by 0.05 eV per atom and volumes by 1.5% on average. Its competing phases and elements may have used any of our builds. Put on one zero, their energies agreed within 0.13 meV per atom in nine of ten, but about one magnetic run in fifty ended in another state."}, "notes": ["A learned potential took the relaxation's first steps, and DFT finished it. No distortion of lower symmetry was looked for, except any that an order of spins or orbitals brings, so the crystal may be unstable against one.", "The values with spin–orbit coupling rest on a further run, with no atom moved and the spins started along c. All the others leave it out. In our tests on six compounds, our DFT code and VASP differed by 0.01 eV per atom on average in the coupling's effect on the formation energy.", "The hull is built from a list of measured and predicted phases of these elements, in the same method. Most of those were relaxed by a learned potential and then loosely by DFT, which in a few left the potential's cell as it was.", "In our tests the cohesive energies of 22 transition metals missed by 0.4 eV per atom on average, and a compound carries its elements' errors in proportion.", "The states at the Fermi level are averaged over about 0.1 eV.", "A label such as Mg1 counts that element's sites, in the structure's order.", "The formation energy is relative to hcp Mg, bcc Mo and fcc Pt.", "Our list of phases has no other structure of this formula, so none was compared."], "caution": "Some of these results are doubtful; see the notes after them.", "structure": {"cell": {"a": 3.927, "c": 19.661}, "sites": [["Mg", "2g", 0, 0, 0.2026], ["Mg", "2g", 0, 0, 0.3998], ["Mo", "1a", 0, 0, 0], ["Pt", "1c", 0.5, 0.5, 0], ["Pt", "2e", 0, 0.5, 0.5], ["Pt", "2h", 0.5, 0.5, 0.1995], ["Pt", "2h", 0.5, 0.5, 0.3999], ["Pt", "4i", 0, 0.5, 0.0978], ["Pt", "4i", 0, 0.5, 0.3003]], "relaxed_in": "r²SCAN", "before_relaxation": {"source": "a guess, made by putting other elements into another crystal's structure, and relaxing or resizing it with learned potentials", "space_group": "P4/mmm", "cell": {"a": 3.934, "c": 19.663}, "sites": [["Mg", "2g", 0, 0, 0.2032], ["Mg", "2g", 0, 0, 0.4004], ["Mo", "1a", 0, 0, 0], ["Pt", "1c", 0.5, 0.5, 0], ["Pt", "2e", 0, 0.5, 0.5], ["Pt", "2h", 0.5, 0.5, 0.1994], ["Pt", "2h", 0.5, 0.5, 0.4002], ["Pt", "4i", 0, 0.5, 0.0976], ["Pt", "4i", 0, 0.5, 0.3005]]}}, "values": {"formation_energy_eV_per_atom": -0.57, "energy_above_hull_meV_per_atom": 1, "cohesive_energy_eV_per_atom": 5.45, "band_gap_eV": 0.0, "states_at_fermi_level_per_eV_per_atom": 0.76, "unenhanced_sommerfeld_coefficient_mJ_per_K2_per_mol_of_atoms": 1.79, "density_g_per_cm3": 17.08, "volume_Å3_per_atom": 15.16, "magnetic_order": "antiferromagnetic", "kind_of_order_is_decided_in_this_method": false, "net_moment_μB_per_formula_unit": 0.0, "formation_energy_with_spin_orbit_eV_per_atom": -0.544, "band_gap_with_spin_orbit_eV": 0.0, "states_at_fermi_level_with_spin_orbit_per_eV_per_atom": 0.8, "dimensions_of_bonding": 3, "is_polar": false, "nearest_neighbours_Å": {"Mg–Pt": 2.75, "Mo–Pt": 2.75, "Pt–Pt": 2.75}, "neighbours": {"Mg1 and Mg2": "12 Pt at 2.75 to 2.85 Å [cuboctahedron]", "Mo": "12 Pt (8 at 2.75 and 4 at 2.78 Å) [cuboctahedron]", "Pt1": "8 Pt at 2.75 Å and 4 Mo at 2.78 Å [cuboctahedron]", "Pt2, Pt3, Pt4 and Pt6": "8 Pt at 2.77 to 2.80 Å and 4 Mg at 2.75 to 2.78 Å [cuboctahedron]", "Pt5": "2 Mo at 2.75 Å, 8 Pt (2 at 2.75, 4 at 2.78 and 2 at 2.80 Å) and 2 Mg at 2.85 Å [cuboctahedron]"}, "shortest_distances_of_other_pairs_Å": {"Mg–Mg": 3.88, "Mo–Mo": 3.93, "Mg–Mo": 3.98}, "lowest_mixture_of_other_formulas": [{"formula": "Mg2MoPt9", "space_group": "P4/mmm", "share_of_atoms": 0.6, "formation_energy_eV_per_atom": -0.536, "structure_is_from": "Alexandria"}, {"formula": "MgPt3", "space_group": "Pm-3m", "share_of_atoms": 0.4, "formation_energy_eV_per_atom": -0.625, "structure_is_from": "the Materials Project"}], "energy_above_that_mixture_meV_per_atom": 1}, "notes_on_the_results": {"notes": ["The relaxed crystal is itself among the listed phases, one built by analogy with a form of Mg₄MnPt₁₅.", "The magnetic order is undecided, since the lowest states are too close to rank with confidence. DFT often gives a metal weak moments that the real one lacks, so this one's may not be real."]}, "run_times": {"relaxation_and_ground_state": ["The learned potential PET-MAD, first guess at the structure, which DFT may not use (20 atoms): 11 s on 4 vCPUs (Intel Xeon).", "Our DFT code, r²SCAN single point, 3 runs (20 atoms): from 19 s (100 k-points, light settings) to 49 s (32 k-points, spin-polarised) on 4 vCPUs (Intel Xeon), summing to 1.7 min.", "Our DFT code, r²SCAN single point, 11 runs (spin-polarised): from 13 s (20 atoms, 128 k-points, light settings) to 2.6 min (40 atoms, 392 k-points) on 16 vCPUs (Intel Xeon), summing to 12 min.", "Our DFT code, r²SCAN relaxation, 3 runs (spin-polarised, 4 steps): from 54 s (20 atoms, 128 k-points) to 2.5 min (40 atoms, 392 k-points) on 16 vCPUs, summing to 5.2 min.", "Our DFT code, r²SCAN single point, 3 runs (40 atoms, spin-polarised, light settings): from 1.8 min (50 k-points) to 2.8 min (81 k-points) on 16 vCPUs (Intel Xeon), summing to 7.2 min.", "Our DFT code, r²SCAN single point with band energies (40 atoms, 392 k-points, bands at 70 k-points, spin-polarised): 3.3 min on 16 vCPUs (Intel Xeon).", "Our DFT code, r²SCAN single point with density of states (40 atoms, 64 k-points, 512-point k-mesh for the density of states, spin-polarised): 2.3 min on 16 vCPUs (Intel Xeon).", "Our DFT code, r²SCAN+SOC single point with density of states (40 atoms, 64 k-points, 512-point k-mesh for the density of states): 6.1 min on 16 vCPUs (AMD EPYC).", "Together these used 9.7 vCPU-hours."]}}